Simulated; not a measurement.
{"formula": "AgCu2AsTe4", "space_group": "I-42m", "property": "relaxed structure and formation energy", "method": {"name": "r²SCAN+rVV10", "program": "dft", "known_error": "On compounds with a large volume per atom in our tests, it missed measured formation enthalpies by 0.06 eV per atom and volumes by 1.7% on average. Its competing phases and elements may have used one too. Put on one zero, their energies agreed within 0.13 meV per atom in nine of ten, but about one magnetic run in fifty ended in another state."}, "notes": ["A learned potential took the relaxation's first steps, and DFT finished it. No distortion of lower symmetry was looked for, except any that an order of spins or orbitals brings, so the crystal may be unstable against one.", "The values with spin–orbit coupling rest on a further run, with no atom moved. All the others leave it out.", "The hull is built from a list of measured and predicted phases of these elements, in the same method. Most of those were relaxed by a learned potential and then loosely by DFT, which in a few left the potential's cell as it was.", "In our tests the cohesive energies of 22 transition metals missed by 0.4 eV per atom on average, and a compound carries its elements' errors in proportion.", "The states at the Fermi level are averaged over about 0.1 eV.", "The formation energy is relative to fcc Ag, fcc Cu, grey As and trigonal Te.", "Our list of phases has no other structure of this formula, so none was compared.", "r²SCAN+rVV10 puts Cu's and Ag's filled d levels too high, so such a compound's gap is typically 0.6 to 1.1 eV too narrow, and can close."], "structure": {"cell": {"a": 6.131, "c": 11.72}, "sites": [["Ag", "2a", 0, 0, 0], ["Cu", "4d", 0, 0.5, 0.25], ["As", "2b", 0, 0, 0.5], ["Te", "8i", 0.243, 0.243, 0.3622]], "relaxed_in": "r²SCAN+rVV10", "before_relaxation": {"source": "a calculated one from the Alexandria database", "space_group": "I-42m", "cell": {"a": 6.207, "c": 11.977}, "sites": [["Ag", "2a", 0, 0, 0], ["Cu", "4d", 0, 0.5, 0.25], ["As", "2b", 0, 0, 0.5], ["Te", "8i", 0.2444, 0.2444, 0.362]]}}, "values": {"formation_energy_eV_per_atom": -0.022, "energy_above_hull_meV_per_atom": 30, "cohesive_energy_eV_per_atom": 3.09, "band_gap_eV": 0.0, "states_at_fermi_level_per_eV_per_atom": 0.15, "unenhanced_sommerfeld_coefficient_mJ_per_K2_per_mol_of_atoms": 0.36, "density_g_per_cm3": 6.18, "volume_Å3_per_atom": 27.53, "magnetic_order": "none", "formation_energy_with_spin_orbit_eV_per_atom": -0.021, "band_gap_with_spin_orbit_eV": 0.0, "states_at_fermi_level_with_spin_orbit_per_eV_per_atom": 0.14, "dimensions_of_bonding": 3, "is_polar": false, "nearest_neighbours_Å": {"Cu–Te": 2.54, "As–Te": 2.66, "Ag–Te": 2.75}, "neighbours": {"Ag": "4 Te at 2.75 Å [AgTe₄ tetrahedron]", "Cu": "4 Te at 2.54 Å [CuTe₄ tetrahedron, angles 106 to 118°]", "As": "4 Te at 2.66 Å", "Te": "2 Cu at 2.54 Å, 1 As at 2.66 Å and 1 Ag at 2.75 Å"}, "lowest_mixture_of_other_formulas": [{"formula": "CuTe", "space_group": "Pmmn", "share_of_atoms": 0.5, "formation_energy_eV_per_atom": -0.069, "structure_is_from": "the Materials Project"}, {"formula": "As2Te3", "space_group": "C2/m", "share_of_atoms": 0.312, "formation_energy_eV_per_atom": -0.007, "structure_is_from": "the Materials Project"}, {"formula": "Ag2Te", "space_group": "P2_1/c", "share_of_atoms": 0.188, "formation_energy_eV_per_atom": -0.081, "structure_is_from": "the Materials Project"}], "energy_above_that_mixture_meV_per_atom": 30}, "notes_on_the_results": {"notes": ["No lower state came from starting with parallel spins.", "It has no gap, as the valence and conduction bands overlap, by at least 0.34 eV.", "With spin–orbit coupling it has no gap, as the valence and conduction bands overlap by at least 0.33 eV. Without it there is none, as they overlap by at least 0.34 eV. The two overlaps come from different k-points, so a change in them needn't all be the coupling's."]}, "run_times": {"relaxation_and_ground_state": ["The learned potential PET-MAD, first guess at the structure, which DFT may not use (8 atoms): 11 s on 4 vCPUs (AMD EPYC).", "r²SCAN+rVV10 single point, 5 runs (8 atoms): from 7 s (147 k-points, light settings) to 24 s (432 k-points) on 4 vCPUs (AMD EPYC), summing to 69 s.", "r²SCAN+rVV10 relaxation (8 atoms, 200 k-points, 5 steps): 15 s on 16 vCPUs (AMD EPYC).", "r²SCAN+rVV10 single point with band energies, 2 runs (8 atoms, 200 k-points): 14 s (bands at 112 k-points) and 28 s (bands at 302 k-points) on 16 vCPUs (AMD EPYC).", "r²SCAN+rVV10 single point with band energies, 2 runs (8 atoms, 200 k-points): 11 s (bands at 11 k-points) and 14 s (bands at 18 k-points) on 4 vCPUs (AMD EPYC).", "r²SCAN+rVV10 single point with density of states (8 atoms, 5×5×5 k-mesh, 10×10×10 k-mesh for the density of states): 9 s on 16 vCPUs (AMD EPYC).", "r²SCAN+rVV10+SOC single point with density of states (8 atoms, 5×5×5 k-mesh, 10×10×10 k-mesh for the density of states): 31 s on 16 vCPUs (AMD EPYC).", "r²SCAN+rVV10+SOC single point with band energies (8 atoms, 5×5×5 k-mesh, bands at 10 k-points): 18 s on 16 vCPUs (AMD EPYC).", "Together these used 38 vCPU-minutes."]}}